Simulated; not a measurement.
{"formula": "VNi2Pt", "space_group": "I4/mmm", "property": "relaxed structure and formation energy", "method": {"name": "r²SCAN", "program": "dft", "known_error": "On magnetic metals in our tests, it missed measured formation enthalpies by 0.08 eV per atom and volumes by 2% on average. Its competing phases and elements may have used any of our builds. Put on one zero, their energies agreed within 0.13 meV per atom in nine of ten, but about one magnetic run in fifty ended in another state."}, "notes": ["A learned potential took the relaxation's first steps, and DFT finished it. No distortion of lower symmetry was looked for, except any that an order of spins or orbitals brings, so the crystal may be unstable against one.", "The values with spin–orbit coupling rest on a further run, with no atom moved and the spins started along c. All the others leave it out.", "The hull is built from a list of measured and predicted phases of these elements, in the same method. Most of those were relaxed by a learned potential and then loosely by DFT, which in a few left the potential's cell as it was.", "In our tests the cohesive energies of 22 transition metals missed by 0.4 eV per atom on average, and a compound carries its elements' errors in proportion.", "The states at the Fermi level are averaged over about 0.1 eV.", "The formation energy is relative to bcc V, ferromagnetic fcc Ni and fcc Pt.", "r²SCAN can give a metal moments that are too large, or that the real one lacks, and can choose the wrong order."], "structure": {"cell": {"a": 3.645, "c": 7.371}, "sites": [["V", "2a", 0, 0, 0], ["Ni", "4d", 0, 0.5, 0.25], ["Pt", "2b", 0, 0, 0.5]], "relaxed_in": "r²SCAN", "before_relaxation": {"source": "a calculated one from the Open Quantum Materials Database", "space_group": "I4/mmm", "cell": {"a": 3.653, "c": 7.428}, "sites": [["V", "2a", 0, 0, 0], ["Ni", "4d", 0, 0.5, 0.25], ["Pt", "2b", 0, 0, 0.5]]}}, "values": {"formation_energy_eV_per_atom": -0.339, "energy_above_hull_meV_per_atom": 41, "cohesive_energy_eV_per_atom": 5.25, "band_gap_eV": 0.0, "states_at_fermi_level_per_eV_per_atom": 0.66, "unenhanced_sommerfeld_coefficient_mJ_per_K2_per_mol_of_atoms": 1.55, "density_g_per_cm3": 12.32, "volume_Å3_per_atom": 12.24, "magnetic_order": "antiferromagnetic", "kind_of_order_is_decided_in_this_method": true, "net_moment_μB_per_formula_unit": 0.0, "formation_energy_with_spin_orbit_eV_per_atom": -0.339, "band_gap_with_spin_orbit_eV": 0.0, "states_at_fermi_level_with_spin_orbit_per_eV_per_atom": 0.69, "dimensions_of_bonding": 3, "is_polar": false, "nearest_neighbours_Å": {"Ni–Ni": 2.58, "V–Pt": 2.58}, "neighbours": {"V": "4 Pt at 2.58 Å and 8 Ni at 2.59 Å [cuboctahedron]", "Ni": "4 Ni at 2.58 Å, 4 V at 2.59 Å and 4 Pt at 2.59 Å [cuboctahedron]", "Pt": "4 V at 2.58 Å and 8 Ni at 2.59 Å [cuboctahedron]"}, "shortest_distances_of_other_pairs_Å": {"V–V": 3.64, "Pt–Pt": 3.64}, "lowest_mixture_of_other_formulas": [{"formula": "VNi3", "space_group": "I4/mmm", "share_of_atoms": 0.5, "formation_energy_eV_per_atom": -0.223, "structure_is_from": "the Materials Project"}, {"formula": "VNiPt2", "space_group": "Pmmn", "share_of_atoms": 0.5, "formation_energy_eV_per_atom": -0.498, "structure_is_from": "Alexandria"}], "energy_above_that_mixture_meV_per_atom": 21}, "notes_on_the_results": {"notes": ["The crystal lies 41 meV per atom above another structure of this formula, one from Alexandria in space group I-4m2. That structure has a formation energy of −0.380 eV per atom and 12.2 Å³ per atom, and is listed with 4 atoms in its primitive cell. On its own mesh of k-points, that structure's gap is zero in r²SCAN."]}, "run_times": {"relaxation_and_ground_state": ["The learned potential PET-OMat, first guess at the structure, which DFT may not use (4 atoms): 7 s on 4 vCPUs (Intel Xeon).", "r²SCAN single point, 9 runs: from 5 s (4 atoms, 800 k-points, light settings) to 28 s (16 atoms, 200 k-points, spin-polarised, light settings) on 4 vCPUs (Intel Xeon), summing to 2.0 min.", "r²SCAN single point, 3 runs (spin-polarised): from 19 s (16 atoms, 216 k-points, light settings) to 34 s (16 atoms, 256 k-points, light settings) on 16 vCPUs (Intel Xeon), summing to 84 s.", "r²SCAN relaxation (4 atoms, 800 k-points, spin-polarised, 5 steps): 11 s on 4 vCPUs (AMD EPYC).", "r²SCAN relaxation, 3 runs (spin-polarised): from 28 s (4 atoms, 4,500 k-points, 4 steps) to 31 s (4 atoms, 4,800 k-points, 5 steps) on 16 vCPUs, summing to 89 s.", "r²SCAN single point (8 atoms, 500 k-points, spin-polarised, light settings): 17 s on 16 vCPUs (AMD EPYC).", "r²SCAN single point with band energies (8 atoms, 2,400 k-points, bands at 332 k-points, spin-polarised): 50 s on 16 vCPUs (Intel Xeon).", "r²SCAN single point with density of states (8 atoms, 216 k-points, 1,728-point k-mesh for the density of states, spin-polarised): 16 s on 16 vCPUs (Intel Xeon).", "r²SCAN+SOC single point with density of states (8 atoms, 216 k-points, 1,728-point k-mesh for the density of states): 43 s on 16 vCPUs (Intel Xeon).", "Together these used 89 vCPU-minutes."]}}